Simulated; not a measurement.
{"formula": "CaBi2RuO6", "space_group": "C2", "property": "dielectric response", "method": {"name": "r²SCAN finite displacements for the vibrations and the Born charges, by forces and Berry phases, and HSE06 perturbation theory for the electronic permittivity, at 0 K, in its magnetic order and averaged over that order's domains", "program": "dft", "known_error": "In our tests of this method on magnetic insulators in which HSE06 gave a value, most of them with a U, the electronic permittivity was typically 5% from the measured one (12 crystals, whose mean errors reached 10%), and the static one typically 7% (15, many measured at room temperature, whose mean errors reached 21%), but no tested crystal had a moment on a 4d or 5d metal."}, "notes": ["Perturbation theory here doesn't take r²SCAN with spin, so the electronic permittivity is HSE06's, on the same structure.", "r²SCAN can greatly overstate the polar distortion of a salt of Pb or Bi, and the frequencies and the static permittivity may then be well off.", "The indices and the reflectance, at normal incidence, hold well below the gap and above the vibrations, and the polarisability is by Clausius and Mossotti's relation. A single permittivity is a mean over directions, and the single index and the reflectance follow from the mean electronic permittivity. The principal indices are listed lowest first, and the birefringence is their spread.", "Tensors have x along a and y in the plane of a and b, and a Born tensor is that of the atom at its site's listed position, with a row for each direction of the field. An element's sites are numbered in the structure's order.", "The listed frequencies are harmonic, at Γ and transverse, with each degenerate set given once. Stability away from Γ wasn't calculated.", "The static permittivity is for a cell that keeps its shape, so it leaves out any part from a piezoelectric strain.", "The values leave out spin–orbit coupling.", "The remaining notes are on the crystal's structure and ground state.", "The magnetic orders were compared without spin–orbit coupling, which is strong on Ru, and can change which is lowest.", "r²SCAN can choose the wrong magnetic order, or give one to a crystal that really has none."], "caution": "Some of these results are doubtful; see the notes after them.", "values": {"static_permittivity": 50.4, "electronic_permittivity": 5.78, "ionic_permittivity": 44.6, "refractive_index": 2.4, "principal_refractive_indices": [2.34, 2.389, 2.482], "birefringence": 0.141, "reflectance_below_the_gap": 0.17, "electronic_polarisability_Å3_per_formula_unit": 20.5, "static_permittivity_tensor": [[53.8, 0, -18.6], [0, 67.7, 0], [-18.6, 0, 29.7]], "electronic_permittivity_tensor": [[6.15, 0, 0.08], [0, 5.71, 0], [0.08, 0, 5.49]], "born_charges_e": [{"site": "Ca", "mean": 2.96, "tensor": [[2.72, 0, 0.12], [0, 2.58, 0], [0.55, 0, 3.57]]}, {"site": "Bi", "mean": 4.08, "tensor": [[3.71, -1.04, -0.07], [-0.57, 5.13, -0.12], [-0.47, -0.17, 3.4]]}, {"site": "Ru", "mean": 3.92, "tensor": [[4.86, 0, 0.94], [0, 2.78, 0], [1.72, 0, 4.12]]}, {"site": "O1", "mean": -2.3, "tensor": [[-2.59, -0.18, 0.3], [-0.47, -2.64, 0], [0.12, -0.01, -1.66]]}, {"site": "O2", "mean": -2.49, "tensor": [[-2.41, 0.35, 0.09], [0.1, -2.9, 0.19], [0.06, 0.28, -2.16]]}, {"site": "O3", "mean": -2.73, "tensor": [[-2.51, 0.71, -0.86], [0.5, -2.27, -0.13], [-0.84, -0.2, -3.42]]}], "infrared_active_frequencies_cm-1": [41, 69, 99, 115, 127, 154, 183, 210, 241, 252, 255, 269, 286, 305, 315, 319, 359, 384, 407, 449, 467, 515, 516, 524, 528, 563, 641], "permittivity_that_each_adds": [15.6, 14.5, 1.89, 2.29, 2.02, 1.03, 1.22, 0.09, 0.01, 0.94, 0.36, 0.1, 0.8, 0.22, 0.01, 0.21, 0.31, 1.27, 0.05, 0.22, 0.66, 0.14, 0.38, 0.02, 0.26, 0.04, 0.0], "other_optical_frequencies_cm-1": [], "highest_polar_longitudinal_frequency_cm-1": 643}, "structure": {"cell": {"a": 9.793, "b": 5.651, "c": 6.013, "beta": 122.76}, "sites": [["Ca", "2a", 0, 0, 0], ["Bi", "4c", 0.2404, 0.0406, 0.6971], ["Ru", "2b", 0, 0.4852, 0.5], ["O", "4c", 0.0726, 0.7205, 0.3312], ["O", "4c", 0.082, 0.2517, 0.3394], ["O", "4c", 0.2183, 0.4445, 0.8124]], "relaxed_in": "r²SCAN", "starting_structure": "a calculated one from the Alexandria database"}, "ground_state": {"method": "r²SCAN", "program": "dft", "energy_above_hull_meV_per_atom": 70, "magnetic_order": "antiferromagnetic"}, "notes_on_the_results": {"notes": ["Of the 44.6 that the ions add to the mean permittivity, 15.6 comes from the vibration at 41 cm⁻¹ (kinetic energy 74% Bi, 13% O and 12% Ru) and 14.5 from that at 69 cm⁻¹ (65% Bi, 22% O and 12% Ru). The polar vibrations' mean frequency, weighted by what each adds and taken over inverse squares, is 59 cm⁻¹.", "The lowest optical vibration's kinetic energy is 74% Bi, 13% O and 12% Ru, and the highest one's 100% O.", "Where the gap without exact exchange is narrow or closed, as it is here, HSE06's electronic permittivity can be far off.", "Whether it has a gap depends on its magnetic state, since it is a metal in at least one other that was tried.", "For comparison, the crystal was relaxed again and calculated wholly in PBEsol, with a U of 3.5 eV on Ru. Its volume there is 2.8% smaller. Its gap on the k-mesh is then 0.99 eV. That gives a mean electronic permittivity of 7.55 and a static one of 68.7, with the lowest vibration at 51 cm⁻¹. That relaxation, and any run in PBEsol with phonons or Berry phases, count in this record's times, but not in its values.", "The remaining notes are on the crystal's structure and ground state.", "The crystal's relaxation began in space group R3 with 10 atoms in the primitive cell, and didn't keep that symmetry.", "Without a U, the gap in r²SCAN of a compound with moments on an open d shell can be several times too narrow."]}, "run_times": {"this_property": ["r²SCAN finite-difference Γ-point phonons with their ground state, 2 runs (20 atoms, spin-polarised): 34 min (96 k-points) and 34 min (360 k-points) on 16 vCPUs.", "r²SCAN single point with Berry-phase polarisation, 61 runs (20 atoms, 196 k-points, spin-polarised): 24 s to 2.2 min each on 16 vCPUs, summing to 70 min.", "HSE06 single point (20 atoms, 32 k-points, spin-polarised): 82 s on 16 vCPUs (Intel Xeon).", "HSE06 DFPT permittivity and Born charges with their ground state (20 atoms, 32 k-points, spin-polarised): 68 min on 32 vCPUs (Intel Xeon).", "PBEsol+U single point, 4 runs (20 atoms, spin-polarised): from 15 s (24 k-points, light settings) to 34 s (32 k-points) on 4 vCPUs (Intel Xeon), summing to 84 s.", "PBEsol+U search for the lowest filling of the orbitals, 2 runs (20 atoms, 12 k-points, spin-polarised, light settings): 21 to 22 s each on 4 vCPUs.", "PBEsol+U relaxation, 3 runs (20 atoms, spin-polarised): from 24 s (32 k-points, 10 steps) to 67 s (168 k-points, 2 steps) on 16 vCPUs, summing to 2.0 min.", "PBEsol+U single point with band energies, 2 runs (20 atoms, 168 k-points, spin-polarised): 68 s (bands at 52 k-points) and 1.9 min (bands at 276 k-points) on 16 vCPUs (Intel Xeon).", "PBEsol+U DFPT Γ-point phonons, permittivity and Born charges with their ground state (20 atoms, 96 k-points, further k-points of its own for the field's response, spin-polarised): 10 min on 16 vCPUs (Intel Xeon).", "PBEsol+U DFPT Γ-point phonons with their ground state (20 atoms, 360 k-points, spin-polarised): 9.2 min on 16 vCPUs (AMD EPYC).", "Together these used 80 vCPU-hours."]}}